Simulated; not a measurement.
{"formula": "CrB", "space_group": "Cmcm", "property": "vacancy", "of": {"defect": "Cr vacancy", "charge": 0}, "method": {"name": "r²SCAN supercell, relaxed in a fixed cell", "program": "dft", "known_error": "In 25 pure metals the vacancy's energy was 0.3 eV from the measured one on average and up to 1.1 eV off; no alloy or metallic compound was checked, and of magnetic compounds only two oxides, whose O vacancies were 0.3 and 0.9 eV too high."}, "notes": ["The remaining notes are on the crystal's structure and ground state.", "A real form can lie above another if it is made at high pressure or temperature. DFT can also misrank two forms, as r²SCAN puts rutile above anatase, and hcp Co above bcc.", "r²SCAN puts the magnetic metals Cr, Fe and Co too low in energy beside many of their compounds, so one that has been made can seem unstable, most of all where that element is among its competing phases."], "caution": "Some of these results are doubtful; see the notes after them.", "values": {"formation_energy_with_its_atom_put_in_its_element_eV": null, "element_as": null, "change_of_net_moment_muB": null}, "structure": {"cell": {"a": 2.905, "b": 7.815, "c": 2.912}, "sites": [["Cr", "4c", 0, 0.1453, 0.25], ["B", "4c", 0, 0.4351, 0.25]], "relaxed_in": "r²SCAN", "starting_structure": "a measured one from the Crystallography Open Database"}, "ground_state": {"method": "r²SCAN", "program": "dft", "energy_above_hull_meV_per_atom": 7, "magnetic_order": "antiferromagnetic"}, "notes_on_the_results": {"notes": ["Those differ slightly, which adds to the error of any difference between the runs, and can by itself fail a check.", "Its energy isn't settled. It changes the moments of atoms over 5.1 Å away by up to 1.4 μB, so the supercell has left the crystal's magnetic state. In a supercell of 96 atoms that repeats every 9.7 Å, the calculation gave 2.31 eV for the vacancy, against antiferromagnetic bcc Cr (space group Im-3m). The cell's net moment changed by 1.62 μB. A lone vacancy's energy in this crystal may be very different, so nothing here counts as a value. A learned potential (PET-OMat) gave DFT its first guess.", "The remaining notes are on the crystal's structure and ground state.", "The crystal lies 7 meV per atom above another structure of this formula, one from the Materials Project in space group I4_1/amd.", "DFT often gives a metal weak moments that the real one lacks, so this one's may not be real."]}, "run_times": {"this_property": ["The learned potential PET-OMat, relaxations of a supercell with a vacancy (95 atoms, 1 defect position): 29 s on 16 vCPUs (AMD EPYC).", "r²SCAN relaxation in a fixed cell, with its SCF unconverged (95 atoms, 3×3×3 k-mesh, spin-polarised): 33 min on 16 vCPUs (AMD EPYC).", "r²SCAN relaxation in a fixed cell (95 atoms, 3×3×3 k-mesh, spin-polarised, 4 steps): 90 min on 32 vCPUs (AMD EPYC).", "r²SCAN single point (8 atoms, 2,304 k-points, spin-polarised): 60 s on 16 vCPUs (AMD EPYC).", "r²SCAN single point (8 atoms, 324 k-points, spin-polarised): 10 s on 4 vCPUs (AMD EPYC).", "r²SCAN single point, 2 runs (95 atoms, spin-polarised): 4.7 min (3×3×3 k-mesh) and 20 min (192 k-points) on 16 vCPUs (AMD EPYC).", "r²SCAN relaxation in a fixed cell (96 atoms, 3×3×3 k-mesh, spin-polarised, 6 steps): 19 min on 16 vCPUs (AMD EPYC).", "Together these used 68 vCPU-hours.", "Its runs, timed or not, include those on the perfect crystal, but not any shared ones behind its element's energy."]}}